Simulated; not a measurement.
{"formula": "Sr3SnAs4", "space_group": "Pnma", "property": "point defect", "of": {"defect": "O on As's site", "site": ["As", "4c", 0.1849, 0.25, 0.7879]}, "method": {"name": "r²SCAN+rVV10 supercell at one k-point, searched from several starting structures in PBEsol, corrected for its size, and set against HSE06's band edges", "program": "VASP 6.6.1, with our DFT code for the band edges and the permittivity, and pydefect 0.10.1 for the correction"}, "notes": ["Charges from +1 to −1 were calculated, in a supercell of 64 atoms whose images lie 13.1 Å apart. There, at one mean-value k-point, away from Γ, VASP relaxed 14 defect structures with PBEsol, and then, with r²SCAN+rVV10, the best at each charge that the defect held. A relaxation stops, often at its first step in the second functional, once it is predicted to gain under 4 meV more in the first or 8 meV in the second, and that gain is counted. One that runs out of steps may have up to 50 meV left. The size correction (after Kumagai and Oba) uses a static permittivity of 19 to 29 by axis. Of three sites it is on the one that is lowest at a charge of +1, by 0.69 and 1.22 eV in PBEsol. Its other charges were started only there, and on another site its levels may differ.", "Only the nearest neighbours are listed, so longer bonds may be left out."], "caution": "Some of these results are doubtful; see the notes after them.", "values": {"host_band_gap_eV": 1.15, "stable_charges": [1, -1], "transition_levels": [{"charges": "+1/-1", "above_valence_band_eV": 0.63, "below_conduction_band_eV": 0.52}], "formation_energy_with_fermi_level_at_valence_band_top_eV": {"+1": 0.52, "-1": 1.77}, "formation_energy_with_fermi_level_in_mid_gap_eV": 1.09, "growth_for_these_energies": {"favours_the_defect": "most", "chemical_potentials_from_elements_at_0_K_eV": {"O": -3.59, "As": -0.16}, "in_equilibrium_with": ["the phases into which the crystal would decompose, in its place", "solid Sr₃As₄ from the Materials Project", "solid SrAs₃ from the Materials Project", "solid SrO from the Materials Project"]}}, "structure": {"cell": {"a": 8.546, "b": 10.811, "c": 9.982}, "sites": [["Sr", "4c", 0.156, 0.25, 0.0903], ["Sr", "8d", 0.0514, 0.5536, 0.3102], ["Sn", "4c", 0.265, 0.25, 0.5425], ["As", "4c", 0.0205, 0.25, 0.3897], ["As", "4c", 0.1849, 0.25, 0.7879], ["As", "8d", 0.1304, 0.5327, 0.9603]], "relaxed_in": "r²SCAN+rVV10", "starting_structure": "a calculated one from the Alexandria database"}, "ground_state": {"method": "r²SCAN+rVV10", "program": "our DFT code", "energy_above_hull_meV_per_atom": 83, "magnetic_order": "none"}, "notes_on_the_results": {"notes": ["Aligned by the mean electrostatic potential, HSE06's valence-band top lies 0.16 eV below r²SCAN+rVV10's, and its conduction-band bottom 0.10 eV above r²SCAN+rVV10's, whose gap is 0.89 eV with the supercell's settings. These values leave out spin–orbit coupling, which hardly changes the ground state's gap. Unless it is said below, a deep level stays put while those edges move, so its depth changes by that edge's shift.", "The level (+1/−1) takes more than one electron at once (negative U), and there the charge 0 lies 0.46 eV higher with its electron self-trapped (and its self-interaction taken out).", "At a charge of +1, it has 1 Sn at 2.08 Å and 2 Sr at 2.79 to 2.95 Å, where As had 1 Sn at 2.54 Å and 3 Sr at 3.03 to 3.09 Å (of which 1 Sr is now 3.57 Å away), and lies 0.6 Å off the site. At a charge of −1, it has 1 Sn at 2.31 Å and 3 Sr at 2.38 Å, where As had 1 Sn at 2.54 Å and 3 Sr at 3.03 to 3.09 Å (of which 1 Sn is now 3.32 Å away), and lies 1.5 Å off the site.", "These energies put the crystal 83 meV per atom above its competing phases of other formulas, so it is taken as level with them, which narrows the chemical potentials' range or fixes them.", "These further numbers aren't settled. The distortion that traps the electron costs 0.68 eV, so that its light would peak at 0.41 eV.", "With the Fermi level at the valence-band top, the formation energy is 1.60 eV at a charge of 0. By these runs that charge is never stable.", "O₂ is taken as no richer than at 1000 K and 1 bar, and all else is at 0 K. No growth is in equilibrium with so unstable a crystal. Its own atoms' chemical potentials are on average 0.08 eV higher than those that are used, and one element's may be many times that, which would shift the formation energies, but not the levels.", "The remaining notes are on the crystal's structure and ground state.", "At its size, the gap in r²SCAN+rVV10 is typically 20 to 40% too narrow, by our tests, and can be under half the real one."], "on_the_method": {"known_error": "Twenty donors' levels were 0.15 eV from measured ones on average, but the seven deeper than 0.1 eV were 0.4 off and the worst 1.4; formation energies were 0.5 eV off for Schottky and Frenkel pairs, nearly all in halides, and a like calculation of neutral oxygen vacancies was 0.8 eV off."}}, "run_times": {"this_property": ["Our DFT code, r²SCAN single point, 2 runs (32 atoms): 9 s (54 k-points) and 12 s (3×3×3 k-mesh) on 16 vCPUs (AMD EPYC).", "Our DFT code, r²SCAN single point with band energies, 4 runs (32 atoms, 36 k-points): from 17 s (bands at 4 k-points) to 43 s (bands at 22 k-points) on 16 vCPUs, summing to 2.0 min.", "Our DFT code, HSE06 single point with band energies (32 atoms, 8 k-points, bands at 5 k-points): 3.9 min on 32 vCPUs (AMD EPYC).", "Our DFT code, r²SCAN DFPT Γ-point phonons, permittivity and Born charges with their ground state (32 atoms, 36 k-points, 288-point k-mesh for the density and further k-points of its own for the field's response): 19 min on 32 vCPUs (Intel Xeon).", "pydefect, finite-size charge corrections, 16 runs: 1 to 3 s each on 4 vCPUs, summing to 29 s.", "Its runs, timed or not, include those on the perfect crystal, and any on an element, but not those behind its hull of competing phases."]}}